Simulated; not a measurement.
{"material": "amorphous SiO₂/largely crystalline HfO₂ with an oxide layer of 75% Ti and 25% Ce", "family": "dipole layers between amorphous silica and largely crystalline hafnia", "design": {"dopant": "Ti", "codopant": "Ce", "share": 25}, "added_cations_1e14_per_cm2": {"Ce": 1.81, "Ti": 5.44}, "method": "Learned potentials made this structure. NEP89 quenched the two films, and PET-MAD relaxed them, and then, with every mass set to 25 u, melted the middle of the stack at 5000 K, held it at 3200 K for 4.5 ps, cooled it to 1400 K in 9 ps and then to 100 K, and relaxed it. r²SCAN at 500 eV (PAW, Γ point, dipole correction) then relaxed it for up to 12 steps, towards 0.12 eV/Å. Atoms tagged 0 stayed where the potentials put them, and those tagged 2 moved as one body. The undoped stacks' and crystalline oxides' values were calculated beforehand in the DFT code, with the same PAW files. A threshold shift is the vacuum step of a blank, which is the same stack with a layer of HfO₂, less this stack's.", "check_against_measurements": "This method missed its check: for six elements, differences between mean shifts were 0.32 V off, where 0.25 was allowed and predicting no change gives 0.44. That supports a large change's direction, and not its size. The other quantities are unchecked. No measured shift was compared for Ce. Measured with Ti alone, in other stacks: about +0.25 V for 1 nm of its oxide (Maeng et al., Applied Physics Letters 96, 082905, 2010).", "limits": "There is no silicon channel, gate metal or fixed charge, and the layer was put at the interface by hand. The potentials have no explicit long-range electrostatics. PET-MAD's energies favour large dipoles more than r²SCAN's do, so it probably exaggerates differences between layers. The slab's free faces can set its gap. The melt's height is fixed by an assumed volume for each oxide, which the added thickness mostly repeats.", "note": "This is one small glass. Its step scatters from glass to glass by 0.6 to 1.2 V, depending on the layer, so only the mean of many is a prediction. A state's shares are as the DFT code divides it among the atoms, and another division would give other shares.", "zero_of_the_shifts": "The blank only adds HfO₂ to HfO₂, which should shift nothing, yet its vacuum step lies 0.26 ± 0.05 V from that of the stack with no layer, for an unknown cause. So the zero of these shifts is unsure by about that much, and those from the blank were mostly more negative than the measured ones.", "threshold_shift_of_all_cells_V": {"mean": -0.278, "standard_error": 0.061, "cells": 122, "mean_from_the_stack_with_no_layer": -0.015}, "r2SCAN": {"vacuum_step_hafnia_less_silica_eV": -1.028, "slab_gap_eV": 0.873, "highest_filled_state_shares": {"Si": 0.0, "O": 0.96, "Hf": 0.04, "Ti": 0.0, "Ce": 0.0}, "lowest_empty_state_shares": {"Si": 0.0, "O": 0.03, "Hf": 0.0, "Ti": 0.0, "Ce": 0.97}, "threshold_shift_V": -0.391, "largest_force_left_eV_per_angstrom": 0.074, "dopants": {"Ce": {"effective_coordination_number": 5.4, "oxygen_bond_angstrom": 2.289, "share_of_its_oxygens_on_Si": 0.36, "share_of_its_oxygens_on_Hf": 0.86}, "Ti": {"effective_coordination_number": 4.23, "oxygen_bond_angstrom": 1.858, "share_of_its_oxygens_on_Si": 0.52, "share_of_its_oxygens_on_Hf": 0.56}}, "Si_O_Si_bridges": 37, "oxygens_on_one_Si": 22, "O_O_bonds": 0}, "structure_from_the_learned_potentials": {"cell_angstrom": [10.5, 10.5, 29.0], "elements": "Si O O Si Si Si Si O O Si Si O Si O O O O O O Si O O Si O O O O Si O Si O Si O O O O O O Si O O O Si O Si O Si Si O Si O Si Si O O Si O O O O O O O Si O Si O O O O O O O O O Hf Hf Hf O O O Hf O Hf O Hf O Hf Hf Hf O O O Hf O O Hf Hf O O Hf Hf O O O Hf O O Hf O O Hf O O O O O Hf Hf O O Hf O O Hf O O Hf Hf O O O O O O O O O O O Hf O O O O O O O O O O O Ti Ti O O Ti O Ti Ti Ce O Ce O O O O Ti", "tags": "000110000011010101110110011001011111011101001111100011011110010010101010121212222212222122112112112121211122111211212122112212222111211211211122111111111111111111111111", "positions_angstrom": [[0.76, 0.581, 5.856], [4.452, 4.374, 8.021], [8.65, 3.185, 6.745], [6.534, 10.186, 13.606], [9.887, 4.81, 10.407], [4.683, 7.5, 6.555], [5.706, 1.906, 5.948], [0.191, 9.733, 6.562], [2.17, 0.05, 5.203], [8.631, 1.666, 6.155], [6.304, 6.514, 10.504], [4.991, 7.357, 10.219], [9.533, 9.768, 7.705], [8.476, 6.548, 13.977], [4.379, 6.017, 5.942], [0.362, 3.641, 10.948], [1.183, 1.844, 6.781], [5.624, 9.972, 17.837], [8.539, 4.855, 11.261], [9.021, 0.817, 12.954], [5.341, 3.475, 5.683], [3.045, 9.102, 10.05], [7.159, 4.014, 11.478], [3.704, 10.429, 7.458], [3.813, 7.754, 7.911], [6.792, 7.014, 11.956], [0.132, 6.235, 10.48], [9.352, 4.511, 7.348], [2.787, 3.875, 6.045], [3.404, 2.494, 11.815], [4.206, 8.718, 5.564], [2.667, 3.394, 14.92], [9.9, 9.709, 9.334], [7.212, 2.526, 10.849], [1.705, 2.346, 15.76], [6.64, 2.926, 15.614], [7.197, 1.58, 5.405], [6.99, 4.045, 13.084], [3.552, 3.43, 9.13], [6.056, 4.914, 10.668], [8.646, 0.603, 7.398], [3.948, 1.858, 9.281], [1.56, 3.396, 6.992], [2.054, 3.38, 8.537], [3.6, 7.692, 9.515], [2.441, 1.263, 11.508], [1.565, 6.435, 11.241], [5.552, 8.477, 17.094], [2.614, 6.486, 10.002], [7.62, 7.162, 7.704], [9.89, 1.242, 5.162], [4.726, 0.668, 8.488], [7.975, 7.626, 12.843], [5.802, 10.037, 12.187], [8.622, 8.436, 7.701], [9.594, 9.531, 10.934], [7.293, 6.815, 9.251], [1.621, 7.759, 12.171], [0.375, 10.034, 11.734], [9.582, 4.357, 8.944], [0.354, 4.46, 6.713], [9.068, 8.162, 11.708], [4.675, 0.869, 5.228], [4.265, 4.461, 6.397], [8.521, 0.168, 11.479], [3.661, 10.243, 5.833], [3.408, 3.749, 10.742], [8.454, 5.859, 7.119], [2.618, 3.026, 13.276], [5.608, 1.663, 7.565], [5.702, 0.049, 9.605], [6.298, 7.531, 6.817], [2.64, 2.261, 18.866], [6.608, 1.586, 23.835], [5.185, 1.574, 20.183], [5.17, 1.585, 22.31], [4.324, 3.354, 19.456], [10.425, 5.08, 22.305], [6.282, 10.334, 22.023], [9.052, 5.079, 23.774], [3.756, 6.84, 21.83], [10.42, 1.584, 22.307], [1.671, 4.662, 15.165], [5.167, 8.586, 22.315], [3.754, 10.338, 21.827], [7.755, 10.333, 23.408], [9.014, 3.325, 21.822], [9.976, 6.903, 19.468], [7.758, 6.833, 23.408], [7.758, 3.33, 23.406], [1.337, 6.899, 18.505], [9.617, 5.332, 16.106], [3.796, 8.59, 23.787], [8.002, 4.283, 14.721], [5.301, 5.242, 20.173], [9.008, 6.835, 21.823], [9.512, 10.394, 19.476], [6.197, 10.313, 19.764], [1.356, 8.585, 23.835], [4.254, 4.861, 17.849], [2.505, 6.835, 23.412], [8.485, 7.076, 16.456], [6.291, 3.333, 22.014], [10.442, 5.044, 20.181], [9.659, 0.078, 14.276], [0.998, 3.356, 19.702], [1.041, 3.332, 22.015], [6.613, 5.081, 23.835], [2.306, 9.772, 11.756], [1.796, 9.994, 15.776], [0.363, 3.538, 17.856], [2.507, 3.333, 23.409], [10.389, 0.434, 17.509], [5.401, 7.25, 18.165], [1.034, 6.835, 22.022], [8.159, 6.328, 18.619], [1.032, 10.336, 22.021], [6.645, 7.038, 19.781], [2.503, 10.336, 23.411], [9.048, 8.585, 23.778], [5.165, 8.498, 20.26], [5.941, 1.248, 16.471], [3.798, 1.585, 23.784], [3.763, 3.331, 21.826], [1.051, 8.405, 16.964], [6.283, 6.836, 22.024], [1.361, 5.082, 23.835], [10.419, 8.586, 22.307], [5.174, 5.082, 22.311], [7.818, 0.786, 19.243], [6.867, 5.413, 16.043], [7.672, 8.76, 19.832], [9.004, 10.336, 21.821], [0.05, 1.544, 20.126], [2.628, 4.624, 19.871], [6.608, 8.584, 23.838], [5.53, 10.488, 14.833], [4.17, 3.705, 15.322], [1.355, 1.588, 23.836], [9.993, 4.406, 13.776], [2.087, 0.855, 17.421], [9.663, 8.171, 17.843], [3.802, 5.084, 23.78], [9.048, 1.58, 23.78], [10.397, 8.682, 20.249], [6.958, 8.27, 16.375], [1.59, 5.319, 12.442], [10.016, 8.037, 15.484], [5.496, 2.746, 17.831], [4.92, 2.014, 12.019], [7.454, 1.062, 13.459], [7.461, 8.88, 13.743], [3.556, 9.843, 15.191], [0.616, 3.502, 12.685], [4.26, 8.434, 16.137], [9.306, 2.671, 15.627], [9.397, 0.815, 15.927], [1.908, 7.218, 15.624], [6.191, 0.993, 11.145], [5.427, 4.251, 16.569], [0.597, 6.603, 14.2], [3.291, 9.65, 13.467], [3.358, 6.548, 19.343], [3.861, 0.876, 16.4], [2.116, 9.61, 18.281], [7.788, 0.459, 16.417], [9.974, 2.073, 12.776], [0.206, 3.827, 16.133]]}, "structure_after_r2SCAN": {"cell_angstrom": [10.5, 10.5, 29.0], "elements": "Si O O Si Si Si Si O O Si Si O Si O O O O O O Si O O Si O O O O Si O Si O Si O O O O O O Si O O O Si O Si O Si Si O Si O Si Si O O Si O O O O O O O Si O Si O O O O O O O O O Hf Hf Hf O O O Hf O Hf O Hf O Hf Hf Hf O O O Hf O O Hf Hf O O Hf Hf O O O Hf O O Hf O O Hf O O O O O Hf Hf O O Hf O O Hf O O Hf Hf O O O O O O O O O O O Hf O O O O O O O O O O O Ti Ti O O Ti O Ti Ti Ce O Ce O O O O Ti", "tags": "000110000011010101110110011001011111011101001111100011011110010010101010121212222212222122112112112121211122111211212122112212222111211211211122111111111111111111111111", "positions_angstrom": [[0.76, 0.581, 5.856], [4.452, 4.374, 8.021], [8.65, 3.185, 6.745], [6.823, 10.36, 13.573], [10.006, 4.901, 10.354], [4.683, 7.5, 6.555], [5.706, 1.906, 5.948], [0.191, 9.733, 6.562], [2.17, 0.05, 5.203], [8.631, 1.666, 6.155], [6.413, 6.606, 10.56], [5.098, 7.446, 10.25], [9.533, 9.768, 7.705], [8.729, 6.686, 13.951], [4.379, 6.017, 5.942], [0.53, 3.784, 10.907], [1.183, 1.844, 6.781], [6.041, 10.204, 17.822], [8.691, 4.99, 11.252], [9.288, 0.959, 12.944], [5.341, 3.475, 5.683], [3.216, 9.216, 10.042], [7.338, 4.119, 11.508], [3.704, 10.429, 7.458], [3.813, 7.754, 7.911], [6.975, 7.187, 11.953], [0.257, 6.33, 10.42], [9.352, 4.511, 7.348], [2.787, 3.875, 6.045], [3.611, 2.616, 11.829], [4.206, 8.718, 5.564], [2.985, 3.607, 14.903], [9.966, 9.743, 9.302], [7.413, 2.646, 10.832], [2.059, 2.56, 15.775], [6.989, 3.133, 15.602], [7.197, 1.58, 5.405], [7.25, 4.136, 13.116], [3.559, 3.431, 9.11], [6.171, 5.017, 10.796], [8.646, 0.603, 7.398], [3.935, 1.854, 9.274], [1.56, 3.396, 6.992], [2.054, 3.38, 8.537], [3.721, 7.775, 9.519], [2.646, 1.37, 11.617], [1.676, 6.552, 11.198], [5.94, 8.708, 17.087], [2.728, 6.584, 9.984], [7.62, 7.162, 7.704], [9.89, 1.242, 5.162], [4.726, 0.668, 8.488], [8.192, 7.753, 12.832], [6.067, 10.226, 12.164], [8.622, 8.436, 7.701], [9.777, 9.644, 10.916], [7.345, 6.826, 9.255], [1.765, 7.88, 12.135], [0.599, 10.164, 11.631], [9.582, 4.357, 8.944], [0.354, 4.46, 6.713], [9.287, 8.283, 11.707], [4.675, 0.869, 5.228], [4.265, 4.461, 6.397], [8.749, 0.301, 11.489], [3.661, 10.243, 5.833], [3.512, 3.811, 10.704], [8.454, 5.859, 7.119], [2.902, 3.218, 13.274], [5.608, 1.663, 7.565], [5.764, 0.111, 9.589], [6.298, 7.531, 6.817], [3.072, 2.514, 18.87], [7.128, 1.843, 23.816], [5.668, 1.831, 20.166], [5.69, 1.842, 22.29], [4.764, 3.577, 19.449], [10.946, 5.337, 22.286], [6.802, 10.591, 22.004], [9.573, 5.336, 23.754], [4.277, 7.097, 21.811], [10.94, 1.841, 22.288], [1.972, 4.863, 15.128], [5.688, 8.843, 22.296], [4.275, 10.595, 21.808], [8.276, 10.59, 23.388], [9.535, 3.582, 21.803], [10.404, 7.157, 19.485], [8.278, 7.09, 23.389], [8.279, 3.587, 23.386], [1.794, 7.143, 18.505], [9.952, 5.507, 16.085], [4.317, 8.847, 23.768], [8.328, 4.476, 14.692], [5.771, 5.502, 20.154], [9.528, 7.092, 21.804], [9.943, 10.635, 19.498], [6.653, 10.57, 19.744], [1.876, 8.842, 23.816], [4.651, 5.103, 17.864], [3.026, 7.092, 23.393], [8.844, 7.243, 16.502], [6.811, 3.59, 21.995], [10.934, 5.311, 20.168], [9.974, 0.225, 14.246], [1.432, 3.593, 19.696], [1.562, 3.589, 21.995], [7.134, 5.338, 23.816], [2.515, 9.877, 11.764], [2.131, 10.233, 15.764], [0.747, 3.734, 17.87], [3.027, 3.59, 23.39], [10.772, 0.6, 17.507], [5.803, 7.494, 18.174], [1.555, 7.092, 22.002], [8.577, 6.541, 18.63], [1.553, 10.593, 22.002], [7.081, 7.278, 19.77], [3.023, 10.593, 23.392], [9.569, 8.842, 23.759], [5.651, 8.757, 20.246], [6.288, 1.45, 16.418], [4.318, 1.842, 23.765], [4.284, 3.588, 21.807], [1.436, 8.63, 16.931], [6.803, 7.093, 22.005], [1.882, 5.339, 23.816], [10.94, 8.842, 22.288], [5.695, 5.339, 22.292], [8.267, 1.044, 19.232], [7.221, 5.602, 16.063], [8.15, 9.0, 19.806], [9.525, 10.592, 21.802], [0.527, 1.781, 20.11], [3.08, 4.881, 19.898], [7.129, 8.841, 23.819], [5.819, 10.683, 14.797], [4.483, 3.934, 15.319], [1.876, 1.845, 23.817], [10.256, 4.58, 13.725], [2.475, 1.076, 17.436], [10.083, 8.338, 17.833], [4.322, 5.341, 23.761], [9.569, 1.836, 23.761], [10.891, 8.93, 20.226], [7.338, 8.468, 16.363], [1.791, 5.45, 12.391], [10.344, 8.193, 15.466], [5.848, 2.951, 17.792], [5.138, 2.169, 11.976], [7.752, 1.218, 13.497], [7.701, 9.026, 13.72], [3.888, 10.03, 15.169], [0.854, 3.655, 12.642], [4.624, 8.66, 16.157], [9.68, 2.845, 15.616], [9.772, 0.984, 15.911], [2.255, 7.435, 15.585], [6.356, 1.127, 11.047], [5.784, 4.454, 16.553], [0.904, 6.788, 14.176], [3.545, 9.732, 13.46], [3.782, 6.774, 19.339], [4.21, 1.08, 16.387], [2.561, 9.818, 18.241], [8.147, 0.685, 16.388], [10.227, 2.219, 12.753], [0.546, 4.007, 16.148]]}, "run_times": ["melt and quench of 2 cells with the learned potential PET-MAD, 64 runs (168 atoms): 2,931 to 5,860 s each on 4 vCPUs (AMD EPYC).", "r²SCAN relaxation, 128 runs (168 atoms): 215 to 11,271 s each on 16 vCPUs (AMD EPYC, Intel Xeon).", "HSE06 single point, 4 runs (168 atoms): 455 to 694 s each on 16 vCPUs (AMD EPYC)."]}